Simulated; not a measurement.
{"formula": "RuSb2", "space_group": "Pnnm", "property": "point defect", "of": {"defect": "As on Sb's site"}, "method": {"name": "r²SCAN supercell at one k-point, searched from several starting structures in PBEsol, corrected for its size, and set against HSE06's band edges", "program": "VASP 6.6.1, with our DFT code for the band edges and the permittivity, and pydefect 0.10.1 for the correction", "known_error": "This sort of defect wasn't checked systematically, but donors' levels deeper than 0.1 eV were 0.4 eV from measured ones on average, and anion vacancies' 0.6 eV; formation energies were 0.5 eV off for Schottky and Frenkel pairs, nearly all in halides, and a like calculation of neutral oxygen vacancies was 0.8 eV off."}, "notes": ["Charges from +2 to −2 were calculated, in a supercell of 48 atoms whose images lie 11.1 Å apart. There, at one mean-value k-point, away from Γ, VASP relaxed 16 defect structures with PBEsol, and then, with r²SCAN, the best at each charge that the defect held. A relaxation stops, often at its first step in the second functional, once it is predicted to gain under 4 meV more in the first or 8 meV in the second, and that gain is counted. One that runs out of steps may have up to 50 meV left. The size correction (after Kumagai and Oba) uses a static permittivity of 31 to 36 by axis.", "An electron that might trap itself beside it wasn't sought. Only the nearest neighbours are listed, so longer bonds may be left out."], "caution": "The crystal's structure or ground state is in some doubt; see the notes after the results.", "structure": {"cell": {"a": 5.979, "b": 6.714, "c": 3.214}, "sites": [["Ru", "2a", 0, 0, 0], ["Sb", "4g", 0.1825, 0.3588, 0]], "relaxed_in": "r²SCAN", "starting_structure": "a measured one from the Crystallography Open Database"}, "values": {"host_band_gap_eV": 0.49, "stable_charges": [0], "transition_levels": [], "formation_energy_with_fermi_level_at_valence_band_top_eV": {"+2": 0.63, "0": 0.27}, "formation_energy_with_fermi_level_in_mid_gap_eV": 0.27, "growth_for_these_energies": {"favours_the_defect": "most", "chemical_potentials_from_elements_at_0_K_eV": {"As": -0.25, "Sb": 0.0}, "in_equilibrium_with": ["solid RuAs₂ from the Materials Project"]}}, "ground_state": {"method": "r²SCAN", "program": "our DFT code", "energy_above_hull_meV_per_atom": 0, "magnetic_order": "none"}, "notes_on_the_results": {"notes": ["Aligned by the mean electrostatic potential, HSE06's valence-band top lies 0.23 eV below r²SCAN's, and its conduction-band bottom 0.12 eV above r²SCAN's, whose gap is 0.14 eV with the supercell's settings. These values leave out spin–orbit coupling, which widens the ground state's gap by 0.03 eV. Unless it is said below, a deep level stays put while those edges move, so its depth changes by that edge's shift.", "The defect is neutral at every Fermi level, with no level in the gap. No positive state was found to be stable in the gap (though the crossing (+2/0) lies only 0.18 eV inside the valence band).", "At a charge of 0, it has 3 Ru at 2.55 to 2.59 Å and 3 Sb at 2.80 to 3.19 Å, where Sb had 3 Ru at 2.66 Å and 3 Sb at 2.89 to 3.21 Å.", "At a charge of +2 it or the atoms near it can rearrange, but the best such structure that was found misses being stable by 0.37 eV where it comes nearest: it has 3 Ru at 2.42 to 2.45 Å and 2 Sb at 3.24 Å, where Sb had 3 Ru at 2.66 Å and 3 Sb at 2.89 to 3.21 Å (of which 1 Sb is now 3.76 Å away), and lies 0.5 Å off the site.", "The remaining notes are on the crystal's structure and ground state.", "In r²SCAN, a gap as narrow as this crystal's is often half the real one, or less."]}, "run_times": {"this_property": ["Our DFT code, r²SCAN single point (6 atoms, 72 k-points): 6 s on 4 vCPUs (AMD EPYC).", "Our DFT code, HSE06 single point with band energies, 3 runs (6 atoms, 108 k-points): from 66 s (bands at 7 k-points) to 93 s (bands at 9 k-points) on 16 vCPUs (AMD EPYC), summing to 4.0 min.", "Our DFT code, r²SCAN single point with band energies (6 atoms, 225 k-points, bands at 4 k-points): 10 s on 4 vCPUs (AMD EPYC).", "Our DFT code, r²SCAN DFPT Γ-point phonons, permittivity and Born charges with their ground state (6 atoms, 300 k-points, further k-points of its own for the field's response): 67 s on 16 vCPUs (AMD EPYC).", "pydefect, finite-size charge corrections, 14 runs: 2 to 3 s each on 4 vCPUs (AMD EPYC), summing to 31 s.", "Its runs, timed or not, include those on the perfect crystal, and any on an element, but not those behind its hull of competing phases."]}}